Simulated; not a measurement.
{"formula": "AmCd3P3", "space_group": "P6_3/mmc", "property": "relaxed structure and formation energy", "method": {"name": "r²SCAN", "program": "dft", "known_error": "On compounds of Pa to Cm in our tests, with or without rVV10, it missed over 50 measured formation enthalpies by 0.07 to 0.08 eV per atom and 147 volumes by 2.2% on average."}, "notes": ["DFT took every step of the relaxation. No distortion of lower symmetry was looked for, except any that an order of spins or orbitals brings, so the crystal may be unstable against one.", "The values with spin–orbit coupling rest on a further run, with no atom moved and the spins started along c. All the others leave it out. With Pa to Cm we haven't tested the coupling's effect on the formation energy against measurement, and it can differ much between functionals and between programs.", "The hull is built from a list of measured and predicted phases of these elements, in the same method. Most of those were relaxed by a learned potential and then loosely by DFT, which in a few left the potential's cell as it was.", "In our tests the cohesive energies of Th to Cm missed by up to 1 eV per atom.", "The density takes Am's mass number as 243.", "The states at the Fermi level are averaged over about 0.1 eV.", "A label such as Cd1 counts that element's sites, in the structure's order.", "Our list of phases has no other structure of this formula, so none was compared.", "Nearly all the compounds of Am from which the hull is built are copies of like elements' compounds, so a missing competing phase is likelier than usual.", "A partly filled 5f shell has several states in r²SCAN, and a calculation can end in one that is up to 0.1 eV per atom above the lowest, with another gap and another ranking of the magnetic orders. In our tests, r²SCAN's volumes for metals with moments on americium ran from 4 to 15% too large. In our tests against measurement, r²SCAN bound trivalent americium too weakly, by about 0.8 eV for each Am atom, and tetravalent by 0.4. So it can make americium divalent where it really isn't.", "The moments on americium are the spins alone, without the orbital moment. In trivalent americium, the usual kind, the orbital moment cancels the spin, so americium may really have no moment.", "Americium has no stable isotope, so this crystal is radioactive.", "DFT can miss strong correlation in the 5f bands of americium, so the real states at the Fermi level may be quite different.", "r²SCAN can give a metal moments that are too large, or that the real one lacks, and can choose the wrong order."], "caution": "Some of these results are doubtful; see the notes after them.", "structure": {"cell": {"a": 4.274, "c": 20.751}, "sites": [["Am", "2a", 0, 0, 0], ["Cd", "2c", "1/3", "2/3", 0.25], ["Cd", "4f", "1/3", "2/3", 0.6243], ["P", "2d", "1/3", "2/3", 0.75], ["P", "4f", "1/3", "2/3", 0.0754]], "relaxed_in": "r²SCAN", "before_relaxation": {"source": "a guess, made by putting other elements into another crystal's structure, with its cell estimated from like compounds, by learned potentials and a fit to DFT's volumes", "space_group": "P6_3/mmc", "cell": {"a": 4.27, "c": 21.003}, "sites": [["Am", "2a", 0, 0, 0], ["Cd", "2c", "1/3", "2/3", 0.25], ["Cd", "4f", "1/3", "2/3", 0.6255], ["P", "2d", "1/3", "2/3", 0.75], ["P", "4f", "1/3", "2/3", 0.0755]]}}, "values": {"formation_energy_eV_per_atom": -0.538, "energy_above_hull_meV_per_atom": 2, "cohesive_energy_eV_per_atom": 2.77, "band_gap_eV": 0.0, "states_at_fermi_level_per_eV_per_atom": 0.36, "unenhanced_sommerfeld_coefficient_mJ_per_K2_per_mol_of_atoms": 0.85, "density_g_per_cm3": 6.81, "volume_Å3_per_atom": 23.45, "magnetic_order": "antiferromagnetic", "kind_of_order_is_decided_in_this_method": false, "net_moment_μB_per_formula_unit": 0.0, "formation_energy_with_spin_orbit_eV_per_atom": -0.553, "band_gap_with_spin_orbit_eV": 0.0, "states_at_fermi_level_with_spin_orbit_per_eV_per_atom": 0.34, "dimensions_of_bonding": 3, "is_polar": false, "nearest_neighbours_Å": {"Cd–P": 2.47, "Am–P": 2.92}, "neighbours": {"Am": "6 P at 2.92 Å [AmP₆ octahedron, angles 86 to 94°]", "Cd1": "3 P at 2.47 Å [CdP₃ trigonal plane]", "Cd2": "4 P (1 at 2.61 and 3 at 2.67 Å) [CdP₄ tetrahedron]", "P1": "5 Cd (3 at 2.47 and 2 at 2.61 Å)", "P2": "3 Cd at 2.67 Å and 3 Am at 2.92 Å"}, "shortest_distances_of_other_pairs_Å": {"Am–Cd": 3.57, "Cd–Cd": 3.59}, "lowest_mixture_of_other_formulas": [{"formula": "AmCd2P2", "space_group": "P-3m1", "share_of_atoms": 0.714, "formation_energy_eV_per_atom": -0.687, "structure_is_by_analogy": true}, {"formula": "Cd3P2", "space_group": "P4_2/nmc", "share_of_atoms": 0.179, "formation_energy_eV_per_atom": -0.15, "structure_is_from": "the Materials Project"}, {"formula": "CdP2", "space_group": "P4_12_12", "share_of_atoms": 0.107, "formation_energy_eV_per_atom": -0.203, "structure_is_from": "the Materials Project"}], "energy_above_that_mixture_meV_per_atom": 2}, "notes_on_the_results": {"notes": ["Through its 6 P, Am shares edges with 6 Am and 6 Cd, and corners with 6 Cd. Through its 3 P, Cd1 shares corners with 12 Cd (Cd–P–Cd 90 to 120°). Through its 4 P, Cd2 shares edges with 3 Am, and corners with 3 Am and 10 Cd (Cd–P–Cd 90 to 180°).", "The formation energy is relative to distorted double hcp Am (antiferromagnetic in r²SCAN, unlike the real metal), hcp Cd and black P (measured enthalpies usually start from red P or else from white P, which lies higher).", "The relaxed crystal is itself among the listed phases, one built by analogy with a form of PrCd₃P₃.", "The magnetic order is undecided, since the lowest states are too close to rank with confidence."]}, "run_times": {"relaxation_and_ground_state": ["r²SCAN single point, 3 runs (14 atoms, spin-polarised): from 53 s (54 k-points) to 2.2 min (200 k-points, light settings) on 4 vCPUs (Intel Xeon), summing to 4.7 min.", "r²SCAN single point, 10 runs (spin-polarised): from 32 s (14 atoms, 162 k-points, light settings) to 8.8 min (56 atoms, 72 k-points, light settings) on 16 vCPUs, summing to 22 min.", "r²SCAN relaxation (14 atoms, 162 k-points, spin-polarised, 4 steps): 2.2 min on 16 vCPUs (Intel Xeon).", "r²SCAN single point with band energies (14 atoms, 432 k-points, bands at 111 k-points, spin-polarised): 79 s on 16 vCPUs (Intel Xeon).", "r²SCAN single point with density of states (14 atoms, 98 k-points, 784-point k-mesh for the density of states, spin-polarised): 44 s on 16 vCPUs (Intel Xeon).", "r²SCAN+SOC single point with density of states (14 atoms, 98 k-points, 784-point k-mesh for the density of states): 11 min on 16 vCPUs (Intel Xeon).", "Together these used 10 vCPU-hours."]}}